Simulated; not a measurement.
{"material": "amorphous SiO₂/largely crystalline HfO₂ with an oxide layer of 75% Tc and 25% Ge", "family": "dipole layers between amorphous silica and largely crystalline hafnia", "design": {"dopant": "Ge", "codopant": "Tc", "share": 75}, "added_cations_1e14_per_cm2": {"Ge": 1.81, "Tc": 5.44}, "method": "Learned potentials made this structure. NEP89 quenched the two films, and PET-MAD relaxed them, and then, with every mass set to 25 u, melted the middle of the stack at 5000 K, held it at 3200 K for 4.5 ps, cooled it to 1400 K in 9 ps and then to 100 K, and relaxed it. r²SCAN at 500 eV (PAW, Γ point, dipole correction) then relaxed it for up to 12 steps, towards 0.12 eV/Å. Atoms tagged 0 stayed where the potentials put them, and those tagged 2 moved as one body. The undoped stacks' and crystalline oxides' values were calculated beforehand in the DFT code, with the same PAW files. A threshold shift is the vacuum step of a blank, which is the same stack with a layer of HfO₂, less this stack's. In trials with Tc alone, no chain of bonds joined the silica to the hafnia in 8 of 11 cells. The shift of such a cell is that of two separate faces with the oxide between them, and not of a bonded gate stack.", "check_against_measurements": {"summary": "This method missed its check against measured shifts twice. At first, against the stack with no layer, only three of La, Al, Y, Mg and Sc had the right sign, where four were asked. The blank was brought in after that, and Ti, Ta, Sr and three lanthanides were tried, the last with Y standing in for them in the melt. Differences between layers were then 0.32 V off (root mean square), where 0.25 was allowed and predicting no change gives 0.44. Against the blank, ten of the 11 shifts were too negative, and two of the three measured as positive weren't reproduced. The most negative shift was about twice the largest reported for it, and for the four new elements with negative measured shifts, differences were no better than predicting none. So the check supports a large change's direction, and not its size. Most measured doses are unknown, and two values are inferred from abstracts. The other elements, and the gap, thickness and energy, are unchecked.", "properties": {"threshold shift": {"bar": "missed, with differences between layers 0.32 V off, where 0.25 was allowed and predicting no change gives 0.44, and two of three measured positive shifts not reproduced", "least_change_taken_as_resolved": "0.75 V"}}}, "limits": "There is no silicon channel, gate metal or fixed charge, and the layer was put at the interface by hand. The potentials have no explicit long-range electrostatics. PET-MAD's energies favour large dipoles more than r²SCAN's do, so it probably exaggerates differences between layers. The slab's free faces can set its gap. The melt's height is fixed by an assumed volume for each oxide, which the added thickness mostly repeats.", "zero_of_the_shifts": "The blank only adds HfO₂ to HfO₂, which should shift nothing, yet its vacuum step lies 0.26 ± 0.05 V from that of the stack with no layer, for an unknown cause. So the zero of these shifts is unsure by about that much, and those from the blank were mostly more negative than the measured ones.", "failed": "Only 90 of the 128 cells gave a value, which is too few for a fair mean. Left out: 34 because the gap was under 0.2 eV; 4 because two atoms came too close in each of three melts.", "run_times": ["melt and quench of 2 cells with the learned potential PET-MAD, 64 runs (177 atoms): 2,318 to 9,558 s each on 4 vCPUs (AMD EPYC, Intel Xeon).", "r²SCAN relaxation, 124 runs (177 atoms): 171 to 2,116 s each on 16 vCPUs (AMD EPYC, Intel Xeon).", "HSE06 single point, 3 runs (177 atoms): 938 to 993 s each on 16 vCPUs (AMD EPYC)."]}